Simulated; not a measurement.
{"material": "amorphous Al₅₀Si₅₀ oxynitride with 19% N", "family": "silicate glasses and oxynitrides", "design": {"base": "Si", "second": "Al", "second_percent": 50, "third": null, "third_percent": 0, "fourth": null, "fourth_percent": 0, "nitrogen": 19}, "nominal_atomic_percent": {"Al": 19.24, "N": 11.69, "O": 49.82, "Si": 19.24}, "method": "One cell of this glass, which learned potentials quenched from the melt and DFT then relaxed. One cell's values scatter about the glass's. Springs kept the hot anions from pairing. So fast a quench leaves more disorder than a real glass has, and the composition may really crystallise or unmix. VASP then calculated the cells in r²SCAN+rVV10 at one k-point, without spin. A learned potential proposes how the ions follow a strain or a field, and directions in which it slides are pinned. That can leave one cell's modulus a fifth too high. The moduli are Voigt's averages, an upper bound. Neighbours are counted within 1.32 times the cation's usual distance to its three nearest anions, and their means are over the cations. The mean bond length averages each kind of bond's median. The formation energy is from the elements' crystals and molecules, with no correction. The electrons' responses are plain r²SCAN's. The spectrum is of independent electrons on a finer mesh, with the empty bands raised by HSE06's shift. Tauc's line is fitted where α is 30,000 to 200,000 per cm, and no gap is given where it ends well below the cells' lowest transitions. The index is at 633 nm, from ε∞ in a finite field, with that spectrum's dispersion.", "check_against_measurements": {"summary": "Against measurements on dense films and bulk glasses of oxides and oxynitrides, this method's mean error, and its root-mean-square error in a change, were: density 1% low and 5% (45 cases); Young's modulus 18% low and 21% (29 cases); index 1% high and 3% (34 cases); dielectric constant κ 3% low and 37% (76 cases); Tauc gap 13% low and 23% (31 cases, and 1 with no value). Over amorphous materials of all sorts, they were 1% high and 2% for 50 bond lengths, and 1% high and 13% for 53 coordination numbers. No formation energy or thermal conductivity was compared.", "properties": {"density": {"bar": "met", "least_change_taken_as_resolved": "12%"}, "Young's modulus": {"bar": "missed, with an error in a change of 21% (23% among films), against a bar of 11% and 64% for predicting no change", "least_change_taken_as_resolved": "26%"}, "refractive index": {"bar": "missed, with an error in a change of 4.1% among films, against a bar of 3.5% and 19% for predicting no change", "least_change_taken_as_resolved": "7%"}, "dielectric constant κ": {"bar": "missed, with an error in a change of 37% (45% among films), against a bar of 15% and 90% for predicting no change", "least_change_taken_as_resolved": "45%"}, "Tauc gap": {"bar": "missed, with an error in a change of 23%, against a bar of 9% and 39% for predicting no change", "least_change_taken_as_resolved": "26%"}, "mean bond length": {"bar": "missed, with an error in a change of 2.7% among films, against a bar of 2% and 22% for predicting no change", "least_change_taken_as_resolved": "4%"}, "mean coordination number": {"bar": "missed, with an error in a change of 13% (15% among films), against a bar of 10% and 69% for predicting no change", "least_change_taken_as_resolved": "17%"}}}, "atoms_in_the_cell": {"Al": 20, "N": 12, "O": 52, "Si": 20}, "density_g_per_cm3": 2.83, "youngs_modulus_gpa": 119.437, "mean_coordination": 4.175, "mean_bond_length_angstrom": 1.75, "formation_energy_ev_per_atom": -2.641, "static_dielectric_constant": 7.053, "refractive_index": 1.68, "tauc_gap_ev": 5.618, "bulk_modulus_gpa": 81.491, "shear_modulus_gpa": 47.557, "electronic_dielectric_constant": 2.774, "hse06_gap_between_levels_at_gamma_ev": 4.344, "failures": [], "structure_from_the_learned_potential": {"cubic_cell_side_angstrom": 10.736, "positions_angstrom": {"Al": [[5.572, 1.935, 0.655], [4.305, 4.311, 5.341], [9.422, 9.595, 9.286], [7.528, 4.506, 4.32], [9.208, 8.749, 3.81], [2.42, 8.964, 0.182], [10.528, 8.763, 6.583], [3.959, 3.853, 0.123], [3.334, 4.594, 7.918], [0.225, 7.078, 0.214], [4.604, 8.449, 1.732], [8.234, 10.087, 6.656], [2.356, 10.572, 2.932], [1.693, 5.037, 2.241], [0.753, 3.083, 8.548], [9.105, 1.792, 7.742], [7.382, 10.106, 2.332], [6.975, 5.066, 0.274], [5.666, 9.365, 10.192], [8.677, 6.891, 8.304]], "N": [[9.647, 7.644, 9.782], [4.283, 2.774, 1.549], [2.303, 10.411, 9.789], [0.803, 0.448, 2.175], [3.25, 1.236, 3.648], [9.629, 9.858, 5.27], [5.959, 3.558, 10.364], [8.035, 0.609, 3.623], [4.159, 7.916, 0.046], [1.628, 3.217, 2.537], [4.207, 8.451, 6.018], [1.205, 7.731, 5.949]], "O": [[8.572, 3.987, 5.537], [7.528, 9.057, 10.071], [3.881, 5.296, 9.477], [6.301, 6.182, 1.537], [10.227, 3.158, 7.249], [10.159, 7.36, 4.037], [8.145, 2.778, 8.809], [2.733, 9.318, 4.318], [9.964, 2.838, 1.75], [3.672, 4.006, 3.855], [5.21, 10.11, 3.865], [5.254, 9.112, 8.515], [3.952, 3.212, 6.735], [3.141, 2.572, 9.875], [3.537, 0.951, 8.086], [1.85, 7.159, 10.185], [9.276, 5.564, 7.512], [6.017, 4.868, 5.343], [6.348, 4.616, 7.935], [0.206, 9.48, 8.221], [8.51, 7.277, 1.374], [4.668, 7.664, 3.287], [5.79, 2.014, 4.005], [7.349, 6.461, 9.737], [8.609, 4.607, 0.422], [0.094, 3.463, 10.083], [3.18, 9.562, 1.739], [6.364, 7.113, 7.08], [7.825, 6.058, 3.729], [9.961, 10.562, 10.632], [3.069, 5.345, 0.994], [0.262, 5.444, 1.103], [4.911, 0.516, 10.381], [6.052, 9.358, 1.289], [1.708, 4.363, 7.967], [4.176, 5.605, 6.688], [7.515, 3.441, 2.964], [8.577, 1.238, 6.128], [1.698, 6.173, 3.556], [6.793, 1.145, 1.622], [7.44, 8.469, 3.299], [9.278, 9.613, 2.197], [8.684, 0.084, 8.23], [6.644, 9.579, 6.299], [0.184, 5.216, 5.484], [5.873, 2.038, 8.004], [0.722, 1.31, 8.246], [0.725, 8.688, 1.011], [2.085, 10.084, 6.857], [10.456, 1.784, 4.177], [8.9, 8.345, 7.285], [4.721, 0.782, 5.933]], "Si": [[3.312, 6.474, 10.506], [3.437, 0.957, 9.705], [4.549, 1.741, 7.169], [6.637, 3.239, 8.8], [0.364, 2.087, 2.655], [10.567, 10.109, 1.293], [9.295, 0.775, 4.722], [10.06, 4.013, 0.614], [7.14, 1.908, 3.076], [2.493, 8.816, 5.956], [1.425, 10.589, 8.308], [4.379, 8.794, 4.363], [0.661, 6.585, 4.727], [4.718, 0.871, 4.337], [5.596, 8.639, 7.043], [3.247, 2.761, 2.859], [8.154, 7.63, 10.585], [7.361, 6.951, 2.533], [9.785, 4.514, 6.417], [5.849, 5.629, 6.817]]}}, "structure_relaxed_by_dft": {"cubic_cell_side_angstrom": 10.724, "positions_angstrom": {"Al": [[5.582, 1.936, 0.649], [4.312, 4.324, 5.331], [9.39, 9.565, 9.273], [7.513, 4.499, 4.297], [9.192, 8.745, 3.816], [2.415, 8.944, 0.183], [10.512, 8.75, 6.577], [3.954, 3.848, 0.134], [3.345, 4.598, 7.904], [0.214, 7.063, 0.206], [4.607, 8.432, 1.725], [8.227, 10.088, 6.645], [2.353, 10.551, 2.93], [1.693, 5.032, 2.241], [0.753, 3.093, 8.532], [9.152, 1.764, 7.751], [7.371, 10.104, 2.335], [6.957, 5.057, 0.273], [5.671, 9.374, 10.178], [8.635, 6.881, 8.274]], "N": [[9.626, 7.616, 9.756], [4.307, 2.782, 1.56], [2.288, 10.401, 9.782], [0.806, 0.445, 2.164], [3.248, 1.234, 3.64], [9.633, 9.854, 5.267], [5.963, 3.546, 10.346], [8.04, 0.624, 3.624], [4.155, 7.907, 0.037], [1.636, 3.209, 2.513], [4.198, 8.44, 6.02], [1.207, 7.72, 5.952]], "O": [[8.57, 3.951, 5.488], [7.525, 9.04, 10.04], [3.884, 5.283, 9.47], [6.296, 6.18, 1.54], [10.227, 3.165, 7.23], [10.149, 7.361, 4.032], [8.162, 2.759, 8.791], [2.724, 9.316, 4.317], [9.947, 2.826, 1.746], [3.66, 4.01, 3.855], [5.209, 10.096, 3.864], [5.246, 9.114, 8.508], [3.97, 3.224, 6.731], [3.11, 2.57, 9.901], [3.492, 0.993, 8.086], [1.842, 7.145, 10.168], [9.213, 5.551, 7.467], [6.024, 4.869, 5.332], [6.352, 4.597, 7.921], [0.201, 9.454, 8.22], [8.507, 7.273, 1.377], [4.664, 7.649, 3.284], [5.793, 2.01, 4.028], [7.321, 6.444, 9.728], [8.596, 4.611, 0.424], [0.091, 3.472, 10.066], [3.177, 9.543, 1.737], [6.375, 7.11, 7.084], [7.825, 6.058, 3.736], [9.943, 10.529, 10.618], [3.062, 5.337, 0.995], [0.257, 5.437, 1.107], [4.905, 0.516, 10.368], [6.055, 9.342, 1.282], [1.719, 4.361, 7.948], [4.185, 5.615, 6.681], [7.477, 3.451, 2.928], [8.59, 1.244, 6.136], [1.701, 6.177, 3.547], [6.782, 1.129, 1.629], [7.428, 8.463, 3.305], [9.264, 9.605, 2.205], [8.668, 0.075, 8.226], [6.635, 9.576, 6.28], [0.184, 5.207, 5.469], [5.869, 2.017, 8.004], [0.654, 1.306, 8.244], [0.721, 8.663, 1.012], [2.067, 10.094, 6.847], [10.468, 1.786, 4.177], [8.882, 8.342, 7.276], [4.694, 0.77, 5.938]], "Si": [[3.311, 6.468, 10.496], [3.419, 0.961, 9.711], [4.54, 1.74, 7.168], [6.653, 3.22, 8.788], [0.371, 2.081, 2.648], [10.551, 10.089, 1.294], [9.298, 0.784, 4.724], [10.044, 4.01, 0.617], [7.133, 1.91, 3.078], [2.484, 8.816, 5.954], [1.402, 10.578, 8.307], [4.376, 8.779, 4.364], [0.664, 6.583, 4.723], [4.71, 0.869, 4.342], [5.592, 8.638, 7.035], [3.255, 2.761, 2.855], [8.144, 7.61, 10.572], [7.361, 6.947, 2.537], [9.762, 4.499, 6.387], [5.863, 5.623, 6.811]]}}, "run_times": ["melt and quench on the learned potential PET-MAD-S 1.6, 6 runs (99 to 104 atoms): 3,065 to 6,765 s each on 4 vCPUs (AMD EPYC, Intel Xeon).", "r²SCAN+rVV10 relaxation in VASP, 6 runs (99 to 104 atoms): 177 to 472 s each on 16 vCPUs (AMD EPYC, Intel Xeon).", "r²SCAN response to a field in VASP, 4 runs (101 to 104 atoms): 472 to 758 s each on 16 vCPUs (AMD EPYC, Intel Xeon).", "r²SCAN+rVV10 force constants in VASP, 4 runs (101 to 104 atoms): 546 to 703 s each on 16 vCPUs (AMD EPYC, Intel Xeon).", "r²SCAN+rVV10 elastic constants in VASP, 6 runs (99 to 104 atoms): 473 to 816 s each on 16 vCPUs (Intel Xeon).", "HSE06 levels in VASP, 4 runs (101 to 104 atoms): 78 to 156 s each on 16 vCPUs (AMD EPYC, Intel Xeon).", "r²SCAN optical spectrum in VASP, 4 runs (101 to 104 atoms): 333 to 473 s each on 16 vCPUs (Intel Xeon)."]}